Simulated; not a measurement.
{"formula": "C12H10Cl2N2", "space_group": "P-1", "property": "refractive index and optical absorption", "method": {"name": "r²SCAN+rVV10 by independent particles, moved to HSE06's gap, without excitons, local fields, phonons or spin–orbit coupling", "program": "dft", "known_error": "In our tests on three crystals of molecules or rare-gas atoms the refractive index was 6 to 9% too high, partly because their relaxed cells are denser than the measured ones."}, "notes": ["Local fields, which are strong in a molecule or a molecular ion, would lower the index most along its bonds, and can halve the birefringence.", "The onsets rest on HSE06's gap, which is too narrow in such crystals, and leave out excitons, which lower a real edge and so take back much of that error, or reverse it. In our two tests, that gap lay 0.3 and 0.4 eV above the measured edge of absorption.", "Coordinates of k are in the reciprocal axes of the conventional cell.", "The remaining notes are on the crystal's structure and ground state.", "In a crystal of molecules, the gap in r²SCAN+rVV10 was typically 35 to 45% narrower than by G₀W₀ in our tests."], "structure": {"cell": {"a": 6.16, "b": 7.24, "c": 11.72, "alpha": 84.9, "beta": 82.05, "gamma": 84.97}, "sites": [["C", "2i", 0.0151, 0.2585, 0.0667], ["C", "2i", 0.0185, 0.149, 0.1836], ["C", "2i", 0.179, 0.8029, 0.7312], ["C", "2i", 0.2056, 0.7505, 0.9764], ["C", "2i", 0.2776, 0.3285, 0.4987], ["C", "2i", 0.2906, 0.2919, 0.6145], ["C", "2i", 0.3339, 0.842, 0.4249], ["C", "2i", 0.3429, 0.8021, 0.5441], ["C", "2i", 0.376, 0.7131, 0.7694], ["C", "2i", 0.3879, 0.657, 0.8949], ["C", "2i", 0.4612, 0.285, 0.4176], ["C", "2i", 0.4865, 0.2067, 0.6528], ["H", "2i", 0.0424, 0.4039, 0.0751], ["H", "2i", 0.0236, -0.0003, 0.1726], ["H", "2i", 0.1495, 0.2051, 0.0042], ["H", "2i", 0.1646, 0.1704, 0.2227], ["H", "2i", 0.1285, 0.3905, 0.4675], ["H", "2i", 0.1846, 0.9112, 0.397], ["H", "2i", 0.2058, 0.6836, 0.0637], ["H", "2i", 0.236, 0.8965, 0.981], ["H", "2i", 0.3775, 0.5058, 0.9063], ["H", "2i", 0.4485, 0.3187, 0.0862], ["N", "2i", 0.1643, 0.8464, 0.621], ["N", "2i", 0.4483, 0.3282, 0.3037], ["Cl", "2i", 0.0647, 0.3517, 0.7125], ["Cl", "2i", 0.5, 0.1631, 0.7992]], "relaxed_in": "r²SCAN+rVV10", "starting_structure": "a measured one from the Crystallography Open Database"}, "values": {"refractive_index_at_long_wavelengths": 1.86, "electronic_permittivity": 3.46, "refractive_index_at_589_nm": 1.93, "refractive_index_at_589_nm_by_polarisation": {"at 21° from b": 1.59, "at 32° from a": 1.89, "at 26° from c": 2.25}, "birefringence_at_long_wavelengths": 0.559, "birefringence_at_589_nm": 0.667, "abbe_number": 16, "onset_of_direct_absorption_at_1_per_μm_eV": 3.77, "onset_above_band_gap_eV": 0.35, "onset_of_direct_absorption_at_10_per_μm_eV": 3.9, "direct_absorption_at_589_nm_per_μm": 0, "efficiency_of_an_ideal_solar_cell_0.5_μm_thick_by_direct_absorption_percent": 0.4}, "ground_state": {"method": "r²SCAN+rVV10", "program": "dft", "energy_above_hull_meV_per_atom": 288, "magnetic_order": "none"}, "notes_on_the_results": {"notes": ["Every transition is moved up by 0.96 eV, which makes the least direct gap 3.63 eV, as in HSE06. The band gap in HSE06 is 3.42 eV, and without phonons nothing is absorbed between the two.", "The transition across r²SCAN+rVV10's least direct gap, at the zone-boundary point k = (0.5, 0, 0.5), is forbidden or nearly so: its Kane energy 2|p|²/m is under 0.01 eV. The first transition at that point whose mean Kane energy is 1 eV or more lies 0.64 eV higher.", "Some polarisation reaches 1 per μm at 3.73 eV, and at 3.85 eV all of them do, a spread of 0.11 eV. The first polarisation lies at 55° from a and the last at 28° from a, 50° apart.", "Up to 11 eV, the mean ε₂, smoothed by 0.1 eV, has peaks of 4.4 at 4.3 eV, 3.8 at 5.4 eV, 5.0 at 5.8 eV and 1.9 at 9.9 eV.", "The remaining notes are on the crystal's structure and ground state.", "Its volume ends 5% smaller than in the measured structure from which it began. The calculation leaves out thermal and zero-point expansion."]}, "run_times": {"this_property": ["HSE06 single point with band energies (52 atoms, 24 k-points, bands at 6 k-points): 24 s on 32 vCPUs (AMD EPYC).", "r²SCAN+rVV10 single point with independent-particle optics (52 atoms, 36 k-points, 18-point k-mesh for the optics, 207 bands, k·p interpolation between the k-points): 36 s on 16 vCPUs (AMD EPYC).", "r²SCAN+rVV10 single point with independent-particle optics (52 atoms, 36 k-points, 1 k-point for the optics, 73 empty bands): 28 s on 16 vCPUs (AMD EPYC).", "Together these used 30 vCPU-minutes."]}}